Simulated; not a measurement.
{"formula": "Y3Al4Ge2", "space_group": "P-62m", "property": "relaxed structure and formation energy", "method": {"name": "r²SCAN", "program": "dft", "known_error": "On alloys and other crystals with few anions or none in our tests, it missed measured formation enthalpies by 0.05 eV per atom and volumes by 1.5% on average. Its competing phases and elements may have used any of our builds. Put on one zero, their energies agreed within 0.13 meV per atom in nine of ten, but about one magnetic run in fifty ended in another state."}, "notes": ["A learned potential took the relaxation's first steps, and DFT finished it. No distortion of lower symmetry was looked for, except any that an order of spins or orbitals brings, so the crystal may be unstable against one.", "The hull is built from a list of measured and predicted phases of these elements, in the same method. Most of those were relaxed by a learned potential and then loosely by DFT, which in a few left the potential's cell as it was.", "In our tests the cohesive energies of 22 transition metals missed by 0.4 eV per atom on average, and a compound carries its elements' errors in proportion.", "The states at the Fermi level are averaged over about 0.1 eV.", "A label such as Al1 counts that element's sites, in the structure's order.", "The formation energy is relative to hcp Y (ferromagnetic in r²SCAN, unlike the real metal; the moments lower that metal by about 40 meV per Y atom), fcc Al and diamond Ge.", "Our list of phases has no other structure of this formula, so none was compared."], "structure": {"cell": {"a": 7.106, "c": 4.17}, "sites": [["Y", "3f", 0.4021, 0, 0], ["Al", "1a", 0, 0, 0], ["Al", "3g", 0.7555, 0, 0.5], ["Ge", "2d", "1/3", "2/3", 0.5]], "relaxed_in": "r²SCAN", "before_relaxation": {"source": "a calculated one from the Alexandria database", "space_group": "P-62m", "cell": {"a": 7.163, "c": 4.162}, "sites": [["Y", "3f", 0.3996, 0, 0], ["Al", "1a", 0, 0, 0], ["Al", "3g", 0.7523, 0, 0.5], ["Ge", "2d", "1/3", "2/3", 0.5]]}}, "values": {"formation_energy_eV_per_atom": -0.638, "energy_above_hull_meV_per_atom": 38, "cohesive_energy_eV_per_atom": 4.47, "band_gap_eV": 0.0, "states_at_fermi_level_per_eV_per_atom": 0.43, "unenhanced_sommerfeld_coefficient_mJ_per_K2_per_mol_of_atoms": 1.01, "density_g_per_cm3": 4.73, "volume_Å3_per_atom": 20.26, "magnetic_order": "none", "dimensions_of_bonding": 3, "is_polar": false, "nearest_neighbours_Å": {"Al–Al": 2.71, "Al–Ge": 2.74, "Y–Al": 2.86}, "neighbours": {"Y": "7 Al (1 at 2.86, 4 at 3.25 and 2 at 3.26 Å) and 4 Ge at 3.01 Å", "Al1": "6 Al at 2.71 Å and 3 Y at 2.86 Å", "Al2": "4 Al (2 at 2.71 and 2 at 3.01 Å), 2 Ge at 2.74 Å and 6 Y (4 at 3.25 and 2 at 3.26 Å)", "Ge": "3 Al at 2.74 Å and 6 Y at 3.01 Å"}, "shortest_distances_of_other_pairs_Å": {"Y–Y": 3.75}, "lowest_mixture_of_other_formulas": [{"formula": "YAlGe", "space_group": "Cmcm", "share_of_atoms": 0.667, "formation_energy_eV_per_atom": -0.724, "structure_is_from": "the Materials Project"}, {"formula": "YAl2", "space_group": "Fd-3m", "share_of_atoms": 0.333, "formation_energy_eV_per_atom": -0.581, "structure_is_from": "the Materials Project"}], "energy_above_that_mixture_meV_per_atom": 38}, "notes_on_the_results": {"notes": ["The relaxed crystal is itself among the listed phases, one from Alexandria.", "No lower state came from starting with parallel or opposed spins."]}, "run_times": {"relaxation_and_ground_state": ["The learned potential PET-MAD, first guess at the structure, which DFT may not use (9 atoms): 18 s on 4 vCPUs (AMD EPYC).", "r²SCAN single point, 11 runs: from 7 s (9 atoms, 225 k-points, light settings) to 30 s (9 atoms, 96 k-points, spin-polarised) on 4 vCPUs (AMD EPYC), summing to 2.6 min.", "r²SCAN single point, 3 runs (18 atoms, spin-polarised, light settings): from 14 s (180 k-points) to 18 s (162 k-points) on 16 vCPUs, summing to 50 s.", "r²SCAN relaxation (9 atoms, 243 k-points, 5 steps): 16 s on 4 vCPUs (AMD EPYC).", "r²SCAN relaxation (9 atoms, 588 k-points, 4 steps): 10 s on 16 vCPUs (AMD EPYC).", "r²SCAN single point with band energies (9 atoms, 360 k-points, bands at 134 k-points): 7 s on 16 vCPUs (AMD EPYC).", "Together these used 30 vCPU-minutes."]}}